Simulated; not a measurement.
{"formula": "Ba(PF6)F", "space_group": "P-1", "property": "point defect", "of": {"defect": "K on Ba's site"}, "method": {"name": "r²SCAN supercell at one k-point, searched from several starting structures in PBEsol, corrected for its size, and set against HSE06's band edges", "program": "VASP 6.6.1, with our DFT code for the band edges and the permittivity, and pydefect 0.10.1 for the correction", "known_error": "Twenty-four acceptors' levels were 0.26 eV from measured ones on average, and mostly too deep, and localised holes were up to 0.8 eV too deep; formation energies were 0.5 eV off for Schottky and Frenkel pairs, nearly all in halides, and a like calculation of neutral oxygen vacancies was 0.8 eV off."}, "notes": ["Charges from +1 to −1 were calculated, in a supercell of 90 atoms whose images lie 10.7 Å apart. There, at one mean-value k-point, away from Γ, VASP relaxed ten defect structures with PBEsol, and then, with r²SCAN, the best at each charge that the defect held. A relaxation stops, often at its first step in the second functional, once it is predicted to gain under 4 meV more in the first or 8 meV in the second, and that gain is counted. One that runs out of steps may have up to 50 meV left. The size correction (after Kumagai and Oba) uses a static permittivity of 6.5 to 7.9 by axis.", "The remaining notes are on the crystal's structure and ground state.", "The gap of a halide in r²SCAN is typically 25 to 35% too narrow, by our tests."], "caution": "Some of these results are doubtful; see the notes after them.", "structure": {"cell": {"a": 4.705, "b": 7.306, "c": 7.516, "alpha": 106.23, "beta": 102.12, "gamma": 90.3}, "sites": [["Ba", "2i", 0.1691, 0.3317, 0.2772], ["P", "2i", 0.3576, 0.1907, 0.7951], ["F", "2i", 0.1096, 0.0691, 0.8459], ["F", "2i", 0.1492, 0.1808, 0.5941], ["F", "2i", 0.2149, 0.386, 0.8942], ["F", "2i", 0.2837, 0.5905, 0.5946], ["F", "2i", 0.3951, 0.6865, 0.2478], ["F", "2i", 0.4367, 0.7954, 0.9973], ["F", "2i", 0.5048, 0.0045, 0.2964]], "relaxed_in": "r²SCAN", "starting_structure": "a guess, made by putting other elements into another crystal's structure, and relaxing or resizing it with learned potentials"}, "values": {"host_band_gap_eV": 8.68, "stable_charges": [0, -1], "further_charges_may_be_stable": true, "transition_levels": [{"charges": "0/-1", "above_valence_band_eV": 2.8, "below_conduction_band_eV": 5.89, "kind": "hole localised at the defect"}], "formation_energy_with_fermi_level_at_valence_band_top_eV": {"+1": 1.15, "0": 0.47, "-1": 3.27}, "formation_energy_with_fermi_level_in_mid_gap_eV": -1.07, "growth_for_these_energies": {"favours_the_defect": "most", "chemical_potentials_from_elements_at_0_K_eV": {"K": -6.14, "Ba": -10.99}, "in_equilibrium_with": ["F₂ gas at 1000 K and 1 bar", "solid KPF₆ from the Materials Project"]}, "unpaired_electrons": {"0": 1, "-1": 0}, "capture_of_a_carrier": {"charge_before": 0, "captures": "electron", "zero_phonon_line_eV": 5.89, "relaxation_energy_eV": 2.81, "mean_phonon_energy_meV": 47, "huang_rhys_factor": 60.4, "classical_barrier_to_nonradiative_capture_eV": 0.84, "emission_peak_if_radiative_eV": 3.08, "emission_width_at_300_K_eV": 1.01}}, "ground_state": {"method": "r²SCAN", "program": "our DFT code", "energy_above_hull_meV_per_atom": 0, "magnetic_order": "none"}, "notes_on_the_results": {"notes": ["Aligned by the mean electrostatic potential, HSE06's valence-band top lies 1.01 eV below r²SCAN's, and its conduction-band bottom 0.45 eV above r²SCAN's, whose gap is 7.22 eV with the supercell's settings. Unless it is said below, a deep level stays put while those edges move, so its depth changes by that edge's shift.", "At the level (0/−1) the hole is localised on a pair of F that were 2.97 Å apart. Its energy is taken from the orbital that it empties, in the distorted cell with that orbital filled, since r²SCAN would spread it out, and moves with the valence-band top from r²SCAN to HSE06. It isn't known whether the defect can turn positive, since no starting structure put a second hole into the first one's distortion.", "At a charge of −1, it has 9 F at 2.59 to 3.18 Å, where Ba had 9 F at 2.52 to 3.06 Å. At a charge of 0 the defect has the localised hole. It is shared by two F, which close from 2.97 to 2.03 Å and hold 51% and 46% of its orbital.", "At a charge of +1 it or the atoms near it can rearrange, but the best such structure that was found misses being stable by 0.67 eV where it comes nearest: it has 9 F at 2.50 to 3.00 Å, where Ba had 10 F at 2.52 to 3.12 Å (of which 3 F are now 3.14 to 3.56 Å away), and lies 0.8 Å off the site, and 2 F atoms have moved 1.2 to 1.4 Å off their sites, and two F have formed a bond of 1.69 Å.", "At a charge of 0 the defect can capture an electron from the conduction-band bottom, which frees 5.89 eV. The atoms then move, by 5.8 amu^½ Å in mass-weighted distance, and give 2.81 eV to phonons, so the emission peaks at 3.08 eV. Of that relaxation, 0.55 eV is the correction for the cell's size, mostly for the ions' polarisation beyond it. The motion and its forces are only those within the cell. By the forces that set off that motion, the phonons' mean energy is 47 meV, and so the Huang–Rhys factor is 60. That makes the band 0.85 eV wide at half its height in the cold, and 1.01 eV at 300 K. The two states' parabolas cross 0.84 eV up, which is the classical barrier to capture without light. Any error in HSE06's gap passes into these energies. Stiff modes rule the phonons' mean energy, so the Huang–Rhys factor is a lower bound. The electron is taken from its band's edge, though by this method it first traps itself in this crystal, by 2.58 eV, which would lower the zero-phonon line by as much. In our tests in GaN, this method's emission peaks were 0.15 to 0.9 eV too low.", "By this method a hole also traps itself in the perfect crystal, by 1.88 eV, so no more than the rest of its depth binds it to the defect.", "F₂ is taken as no richer than at 1000 K and 1 bar, and all else is at 0 K. With the Fermi level less than 5.42 eV below the conduction-band bottom its energy is below zero, so it would form until it had pushed the Fermi level back.", "Only the nearest neighbours are listed, so longer bonds may be left out. HSE06 often makes so wide a gap too narrow, by a few tenths of an eV or, in the widest, by over 2 eV, so levels may lie further from one edge or both than is given, and one just inside the true gap may be missed. The edges' error also passes into the formation energies of charged states, and of those with a shallow or localised carrier."]}, "run_times": {"this_property": ["Our DFT code, r²SCAN single point (18 atoms, 45 k-points): 16 s on 4 vCPUs (Intel Xeon).", "Our DFT code, HSE06 single point (18 atoms, 24 k-points): 69 s on 16 vCPUs (Intel Xeon).", "Our DFT code, r²SCAN single point with band energies (18 atoms, 96 k-points, bands at 4 k-points): 17 s on 16 vCPUs (Intel Xeon).", "Our DFT code, r²SCAN DFPT Γ-point phonons, permittivity and Born charges with their ground state (18 atoms, 45 k-points, further k-points of its own for the field's response): 32 s on 16 vCPUs (AMD EPYC).", "pydefect, finite-size charge corrections, 19 runs: 2 to 3 s each on 4 vCPUs (Intel Xeon), summing to 44 s.", "Its runs, timed or not, include those on the perfect crystal, and any on an element, but not those behind its hull of competing phases."]}}